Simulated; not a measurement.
{"formula": "AgPuMo2O8", "space_group": "I-4", "property": "magnetic ground state among collinear orders", "method": {"name": "r²SCAN", "program": "dft", "known_error": "On compounds of Ce, Yb and the actinides in our tests, it told rightly whether a magnet has a net moment or is an antiferromagnet in 29 of 41, and gave moments to 30 of 43 that have no magnetic order."}, "notes": ["The moments are spins alone, and a site's is that within a sphere whose radius is about 0.4 of its atom's shortest bond.", "A label such as Mo1 counts that element's sites, in the structure's order.", "The values with spin–orbit coupling rest on a further run, with no atom moved and the spins started along c. All the others leave it out. A small change in an actinide's spin doesn't show that the coupling matters little.", "A partly filled 5f shell has several states in r²SCAN, and a calculation can end in one that is up to 0.1 eV per atom above the lowest, with another gap and another ranking of the magnetic orders.", "The moments on plutonium are the spins alone, without the orbital moment, which opposes the spin and is usually as large or larger. The real moments on plutonium, and their order, may be quite different, or they may vanish. With five 5f electrons plutonium's real moment is about 1 μB at most, and with six it is zero, so a larger spin here doesn't mean a larger real moment.", "r²SCAN puts the filled 5f levels of plutonium too high and the empty ones too low, so the real gap may be much wider than r²SCAN's, as it was by 1.5 to 2 eV in our tests of three dioxides.", "The ground state's two gaps alone don't show whether spin–orbit coupling has inverted the bands.", "With spin–orbit coupling a gap in r²SCAN is usually too narrow, unless the bands are inverted, so it needn't be nearer the real one than the gap without."], "caution": "Some of these results are doubtful; see the notes after them.", "values": {"magnetic_order": "ferromagnetic", "kind_of_order_is_decided_in_this_method": false, "net_moment_μB_per_formula_unit": 5.0, "magnetisation_T": 0.36, "site_moments_μB": {"Pu": 4.43, "Mo1": 0.03}, "with_spin_orbit": {"sizes_of_spin_moments_μB": {"Pu": 4.24}, "net_spin_moment_μB_per_formula_unit": 4.83}, "without_it_on_the_same_k_points": {"sizes_of_spin_moments_μB": {"Pu": 4.43}, "net_spin_moment_μB_per_formula_unit": 5.0}, "list_of_orders": [{"order": "parallel spins", "energy_meV_per_magnetic_atom": 0}, {"order": "spins opposed in none of the Pu–Pu pairs at 5.30 Å and all at 6.83 Å", "energy_meV_per_magnetic_atom": 0.2}, {"order": "spins opposed in all of the Pu–Pu pairs at 5.30 Å and half at 6.83 Å", "energy_meV_per_magnetic_atom": 0.5}]}, "structure": {"cell": {"a": 5.307, "c": 11.418}, "sites": [["Ag", "2a", 0, 0, 0], ["Pu", "2c", 0, 0.5, 0.25], ["Mo", "2b", 0, 0, 0.5], ["Mo", "2d", 0, 0.5, 0.75], ["O", "8g", 0.1428, 0.2366, 0.4114], ["O", "8g", 0.1568, 0.7383, 0.8323]], "relaxed_in": "r²SCAN", "starting_structure": "a calculated one from the Open Quantum Materials Database"}, "ground_state": {"method": "r²SCAN", "program": "dft", "energy_above_hull_meV_per_atom": 13}, "notes_on_the_results": {"notes": ["By their coarse meshes of k-points, the list's energies can be several meV off.", "The runs in the list of orders may have filled the orbitals otherwise than the ground state, in which case their energies don't measure only the coupling of its spins.", "The lowest orders that were compared lie within 1 meV per magnetic atom of each other, so in this method the crystal would order only below about 10 K, if at all, unless other pairs of spins couple more strongly.", "The magnetic order is undecided, since the lowest states are too close to rank with confidence. One of them has opposed spins and no net moment, and the values are for another.", "This is the lowest state found from 25 collinear starts. The list's distances and energies, per Pu, are from rougher runs with fewer k-points, on one structure close to the final one. With the two compared states relaxed and with the full k-points, the best other state lies 0.3 meV per Pu higher. In the rougher runs, an opposed order at +0.5 meV per Pu has a gap in r²SCAN that is 0.08 eV wider than parallel spins'.", "Parallel spins gain 199 meV per Pu on leaving the crystal's symmetry, under which the electrons share a degenerate level's orbitals equally. That comes from filling some of those orbitals rather than others, together with the distortion, and mostly from the filling if the atoms hardly move.", "Spin–orbit coupling, which the search of orders leaves out, splits an f shell's levels by itself, so the real crystal may gain nothing by distorting.", "A distortion to a lower symmetry strains the crystal by up to 0.3% and shifts atoms by up to 0.03 Å, which is averaged out in the structure that is given. Before that averaging, Pu has 8 O at 2.41 to 2.48 Å.", "A run with spin–orbit coupling can settle in several states, so it was started both afresh and from the saved density of a run without the coupling. The start from the density gives the values with the coupling, since it ended 139 meV per Pu atom below the fresh start, which had no gap, or one under 0.05 eV. These starts can't rule out a still lower state. Each run that read the density was on the DFT code, and its time includes a repeat of the run that saved it."]}}